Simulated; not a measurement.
{"formula": "EuAuAs", "space_group": "P6_3/mmc", "property": "optical response and colour of a metal", "method": {"name": "r²SCAN", "program": "dft", "known_error": "In our tests on 21 metals, its reflectance near 633 nm missed the measured one by 4 percentage points in the median, but by 19 to 28 in copper, TiN and AuAl₂, and in an earlier test by 38 in VN."}, "notes": ["The spectrum is that of independent particles, without local fields or spin–orbit coupling. The free electrons' damping isn't calculated, but taken as 0.1 eV. The transitions between bands are smeared by 0.1 eV, and their lifetimes, which would smooth peaks and dips, are left out.", "A reflectance is a flat surface's at normal incidence, and the colour is that of its mirror reflection in daylight. They and ε are means over polarisations. The film is free-standing and has that mean ε, and the sunlight is AM1.5G. The sphere is far smaller than the wavelength, and a value for a range is a mean over photon energy.", "r²SCAN puts the filled d bands of Au too high, so any transitions from them begin too low, in a true metal by some tenths of an eV. These are the figures of the magnetic order that is given, and can change much with that order. The plasma energy and colour can be far off if the moments are false. r²SCAN misplaces the f levels of Eu, so the transitions from or to them are unreliable.", "The lowest plasmon is taken as the first energy at which ε₁ rises through zero with an ε₂ under 2, or under 5 if that zero is sharp. The strongest peak of energy loss can lie far higher. Over 8 eV ε₁ often grazes zero, so the plasmon can be many eV wide, and another zero could have counted. Its energy hasn't been tested against measurement.", "The remaining notes are on the crystal's structure and ground state.", "r²SCAN puts Eu's filled 4f levels too high, which narrows the gap of a compound of divalent Eu or closes it, and its volume can be 5% too small.", "r²SCAN can choose the wrong magnetic order in a metal."], "values": {"unscreened_plasma_energy_of_free_electrons_eV": 1.45, "least_unscreened_plasma_energy_over_polarisations_eV": 0.66, "polarisation_of_plasmon_and_onset": "across c", "lowest_plasmon_eV": 13.19, "interband_onset_eV": null, "reflectance_percent": {"450 nm": 46, "550 nm": 46, "633 nm": 43, "650 nm": 42}, "permittivity_at_633_nm": {"ε1": 15, "ε2": 12}, "interband_ε2": {"0.5 eV": 25, "0.75 eV": 22, "1 eV": 14, "1.25 eV": 8.8, "1.5 eV": 7.6, "2 eV": 13, "3 eV": 12, "5 eV": 7.9}, "colour_CIELAB": {"L*": 73, "a*": -4, "b*": -1, "C*": 4}, "sunlight_absorbed_by_an_opaque_piece_percent": 58, "daylight_through_a_10_nm_film_percent": 26, "width_of_hyperbolic_range_eV": 0.0, "absorption_of_a_small_sphere_in_water_um2_per_um3": {"400 to 700 nm": 11, "700 to 1350 nm": 4.6}, "mean_interband_ε2_from_800_to_2500_nm": 15}, "structure": {"cell": {"a": 4.46, "c": 8.241}, "sites": [["Eu", "2a", 0, 0, 0], ["Au", "2c", "1/3", "2/3", 0.25], ["As", "2d", "1/3", "2/3", 0.75]], "relaxed_in": "r²SCAN", "starting_structure": "a calculated one from the Materials Project"}, "ground_state": {"method": "r²SCAN", "program": "dft", "energy_above_hull_meV_per_atom": 0, "magnetic_order": "ferromagnetic"}, "notes_on_the_results": {"notes": ["The free electrons' plasma energy is 1.45 eV (1.7 across c and 0.7 along c). The plasmon is given for light polarised across c, where the crystal conducts best. That polarisation's ε₁ first rises through zero at 0.22 eV, but with an ε₂ of 42 that is too damped to count as a plasmon. The lowest zero that is sharp, or has little loss, is the plasmon at 13.19 eV.", "Up to 8 eV, the mean ε₂ of the transitions between bands has local peaks of 26 at 0.6 eV and 19 at 2.4 eV. For light polarised across c, the ε₂ of the transitions between bands is already over 1 at 0.3 eV, the lowest energy that is looked at, so no onset is given. A clear window, in which it stays under 1 just above the plasmon, is looked for only where the plasmon lies under 5 eV.", "At 633 nm, depending on the polarisation, it reflects 43% across c and 41% along c, a contrast of 2 points.", "The absorption of a small sphere of it in water has no strong, clear peak between 0.5 and 5 eV, but rises to 50 μm² per μm³ by 5 eV. The sphere's plasmon needs ε₁ near −3.5 and a small ε₂.", "From 4.71 eV to 8 eV, the highest that is looked at, ε₁ is negative for one polarisation and positive for another, and that is the widest of several such stretches. But to count as hyperbolic it has to be larger in size than ε₂ in both, and no such range is 0.05 eV wide. Within that stretch it comes nearest at 6.27 eV, where ε is −1.4 + 5.2i across c and 1.1 + 4.1i along c.", "The remaining notes are on the crystal's structure and ground state.", "Spin–orbit coupling takes the ground state's density of states at the Fermi level from 0.14 to 0.26 per eV per atom."]}, "run_times": {"this_property": ["r²SCAN single point with independent-particle optics (6 atoms, 726 k-points, 65 empty bands, spin-polarised): 24 min on 4 vCPUs (AMD EPYC)."]}}